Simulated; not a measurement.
{"formula": "Ba(OH)I", "space_group": "Pnma", "property": "point defect", "of": {"defect": "interstitial Ba"}, "method": {"name": "r²SCAN+rVV10 supercell at one k-point, searched from several starting structures in PBEsol, corrected for its size, and set against HSE06's band edges", "program": "VASP 6.6.1, with our DFT code for the band edges and the permittivity, and pydefect 0.10.1 for the correction"}, "notes": ["Charges from +2 to −2 were calculated, in a supercell of 64 atoms whose images lie 12.0 Å apart. There, at one mean-value k-point, away from Γ, VASP relaxed eleven defect structures with PBEsol, and then, with r²SCAN+rVV10, the best at each charge that the defect held. A relaxation stops, often at its first step in the second functional, once it is predicted to gain under 4 meV more in the first or 8 meV in the second, and that gain is counted. One that runs out of steps may have up to 50 meV left. The size correction (after Kumagai and Oba) uses a static permittivity of 7.2 to 9.9 by axis.", "Only its likeliest places were calculated, so a lower one may have been missed. Only the nearest neighbours are listed, so longer bonds may be left out.", "The remaining notes are on the crystal's structure and ground state.", "The gap in r²SCAN+rVV10 is typically 20 to 30% too narrow, by our tests.", "With spin–orbit coupling a gap in r²SCAN+rVV10 is usually too narrow, so it needn't be nearer the real one than the gap without."], "caution": "Some of these results are doubtful; see the notes after them.", "structure": {"cell": {"a": 7.981, "b": 4.481, "c": 11.002}, "sites": [["Ba", "4c", 0.1884, 0.25, 0.0813], ["O", "4c", 0.3676, 0.25, 0.4646], ["H", "4c", 0.285, 0.25, 0.4005], ["I", "4c", 0.4695, 0.25, 0.8195]], "relaxed_in": "r²SCAN+rVV10", "starting_structure": "a calculated one from the Materials Project"}, "values": {"stable_charges": null, "transition_levels": null, "formation_energy_with_fermi_level_at_valence_band_top_eV": null, "formation_energy_with_fermi_level_in_mid_gap_eV": null}, "ground_state": {"method": "r²SCAN+rVV10", "program": "our DFT code", "energy_above_hull_meV_per_atom": 0, "magnetic_order": "none"}, "notes_on_the_results": {"notes": ["The band edges are HSE06's, by our DFT code, 5.3 eV apart. Aligned by the mean electrostatic potential, HSE06's valence-band top lies 0.43 eV below r²SCAN+rVV10's, and its conduction-band bottom 0.15 eV above r²SCAN+rVV10's, whose gap is 4.70 eV with the supercell's settings. These values leave out spin–orbit coupling, which narrows the ground state's gap by 0.28 eV. Unless it is said below, a deep level stays put while those edges move, so its depth changes by that edge's shift.", "The defect's levels aren't settled, since at a charge of +2 and 0 the whole cell rearranged. Started from the same rearrangement, the perfect supercell gains nothing that matters in PBEsol, so the rearrangement is the defect's own, and reaches too far for this cell.", "The study goes on without counting those runs of the defect, so none of the numbers below is settled. That leaves no calculated state at a charge of +2, though one there may be stable. It may lie far lower, so any formation energy below may be far too high, and any charge beyond those that were calculated is a guess. As the Fermi level rises through the gap, the defect's charge goes from +1 to −1. (+1/−1) isn't settled: at a charge of 0, a state that holds its electron may be missing. Whatever that state's energy, the charges +1 and −1 cross 4.86 eV above the valence-band top and 0.42 eV below the conduction-band bottom, so the donor level is at least that deep. The charge of −1 may not be stable at all, since the state at a charge of 0 may lie lower.", "At a charge of +1, with one unpaired electron and 77% of the atoms' spin on two Ba, it has 3 O at 2.55 to 2.76 Å, 2 H at 2.98 to 3.03 Å and 2 I at 3.23 to 3.52 Å, and one Ba atom has moved 1.7 Å away from it. At a charge of −1, with one unpaired electron and 52% of the atoms' spin on two Ba, it has 3 O at 2.54 to 3.04 Å, 1 H at 2.94 Å and 2 I at 3.29 to 3.53 Å, and one H atom has moved 1.7 Å away from it.", "Formation energy, not settled: 4.20 eV with the Fermi level in mid-gap (1.56 eV at the valence-band top and 6.00 eV at the conduction-band bottom), under the conditions of growth that favour the defect most, with a chemical potential, counted from the element at 0 K, of −2.88 eV for Ba, in equilibrium with H₂ gas at 1000 K and 1 bar, solid Ba₄O₃I₂ from our own calculations and solid Ba₂OI₂ from the Materials Project. Under the conditions that favour it least, it costs 1.83 eV more.", "At a charge of +2, 0, −1 and −2 at least one starting structure didn't settle, or rearranged the whole cell, and is left out. At a charge of −1 the defect has more electrons than its kind usually holds. The extra electrons may be trapped on the host's atoms beside it, and no run shows whether they would be lower if trapped far away.", "These further numbers aren't settled. States at a charge of +2 and 0 aren't counted, since the whole cell rearranged. If they are counted, then by r²SCAN+rVV10's own states, at +2, +1, 0, −1 and −2, (+2/+1) lies 1.19 eV below the conduction-band bottom, the metastable (+1/0) lies 0.22 eV below the conduction-band bottom and the uncounted state at a charge of 0 misses being stable by 0.20 eV. The formation energy in mid-gap is then 2.75 eV, under the conditions of growth that favour the defect most."], "on_the_method": {"known_error": "This sort of defect wasn't checked systematically, but donors' levels deeper than 0.1 eV were 0.4 eV from measured ones on average, and anion vacancies' 0.6 eV; formation energies were 0.5 eV off for Schottky and Frenkel pairs, nearly all in halides, and a like calculation of neutral oxygen vacancies was 0.8 eV off."}}, "run_times": {"this_property": ["Our DFT code, r²SCAN single point, 2 runs (16 atoms): 10 s (30 k-points) and 23 s (108 k-points) on 4 vCPUs (AMD EPYC).", "Our DFT code, r²SCAN single point with band energies (16 atoms, 30 k-points, bands at 66 k-points): 23 s on 16 vCPUs (Intel Xeon).", "Our DFT code, r²SCAN single point with band energies, 2 runs (16 atoms, 30 k-points): 13 s (bands at 6 k-points) and 14 s (bands at 9 k-points) on 4 vCPUs (AMD EPYC).", "Our DFT code, HSE06 single point with band energies (16 atoms, 20 k-points, bands at 2 k-points): 66 s on 16 vCPUs (AMD EPYC).", "Our DFT code, r²SCAN single point with band energies (16 atoms, 72 k-points, bands at 4 k-points): 18 s on 4 vCPUs (Intel Xeon).", "Our DFT code, r²SCAN DFPT Γ-point phonons, permittivity and Born charges with their ground state (16 atoms, 30 k-points, further k-points of its own for the field's response): 44 s on 16 vCPUs (AMD EPYC).", "pydefect, finite-size charge corrections, 12 runs: 2 to 4 s each on 4 vCPUs (AMD EPYC), summing to 35 s.", "Its runs, timed or not, include those on the perfect crystal, and any on an element, but not those behind its hull of competing phases."]}}